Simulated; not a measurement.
{"formula": "RuRhPt", "space_group": "Pmmn", "property": "optical response and colour of a metal", "method": {"name": "r²SCAN", "program": "dft", "known_error": "In our tests on 21 metals, its reflectance near 633 nm missed the measured one by 4 percentage points in the median, but by 19 to 28 in copper, TiN and AuAl₂, and in an earlier test by 38 in VN."}, "notes": ["The spectrum is that of independent particles, without local fields or spin–orbit coupling. The free electrons' damping isn't calculated, but taken as 0.1 eV. The transitions between bands are smeared by 0.1 eV, and their lifetimes, which would smooth peaks and dips, are left out.", "A reflectance is a flat surface's at normal incidence, and the colour is that of its mirror reflection in daylight. They and ε are means over polarisations. The film is free-standing and has that mean ε, and the sunlight is AM1.5G. The sphere is far smaller than the wavelength, and a value for a range is a mean over photon energy.", "The lowest plasmon is taken as the first energy at which ε₁ rises through zero with an ε₂ under 2, or under 5 if that zero is sharp."], "structure": {"origin_choice": 2, "cell": {"a": 2.712, "b": 3.825, "c": 8.184}, "sites": [["Ru", "2a", 0.25, 0.25, 0.0746], ["Rh", "2a", 0.25, 0.25, 0.4189], ["Pt", "2a", 0.25, 0.25, 0.7516]], "relaxed_in": "r²SCAN", "starting_structure": "a calculated one from the Alexandria database"}, "values": {"unscreened_plasma_energy_of_free_electrons_eV": 6.37, "least_unscreened_plasma_energy_over_polarisations_eV": 5.66, "polarisation_of_plasmon_and_onset": "along a", "lowest_plasmon_eV": null, "interband_onset_eV": null, "reflectance_percent": {"450 nm": 76, "550 nm": 79, "633 nm": 80, "650 nm": 80}, "permittivity_at_633_nm": {"ε1": -34, "ε2": 37}, "interband_ε2": {"0.5 eV": 292, "0.75 eV": 137, "1 eV": 88, "1.25 eV": 69, "1.5 eV": 56, "2 eV": 35, "3 eV": 18, "5 eV": 4.2}, "plasmonic_quality_−ε1/ε2_at_633_nm": 0.9, "colour_CIELAB": {"L*": 91, "a*": 0, "b*": 2, "C*": 2}, "sunlight_absorbed_by_an_opaque_piece_percent": 19, "daylight_through_a_10_nm_film_percent": 9, "width_of_hyperbolic_range_eV": 0.0, "absorption_of_a_small_sphere_in_water_um2_per_um3": {"400 to 700 nm": 6.6, "700 to 1350 nm": 1.5}, "mean_interband_ε2_from_800_to_2500_nm": 112}, "ground_state": {"method": "r²SCAN", "program": "dft", "energy_above_hull_meV_per_atom": 28, "magnetic_order": "none"}, "notes_on_the_results": {"notes": ["The free electrons' plasma energy is 6.37 eV (7.5 along a, 5.8 along b and 5.7 along c). The plasmon is given for light polarised along a, where the crystal conducts best. That polarisation's ε₁ first rises through zero at 9.01 eV, but with an ε₂ of 2.2 that is too damped to count as a plasmon. With such a loss a zero counts only if its width is under a fifth of its energy, and this one's width is 2.98 eV. That polarisation has no plasmon up to 24 eV.", "For light polarised along a, the ε₂ of the transitions between bands is already over 1 at 0.3 eV, the lowest energy that is looked at, so no onset is given.", "The absorption of a small sphere of it in water has no strong, clear peak between 0.5 and 5 eV, but rises to 78 μm² per μm³ by 5 eV. The sphere's plasmon needs ε₁ near −3.5 and a small ε₂."]}, "run_times": {"this_property": ["r²SCAN single point with independent-particle optics (6 atoms, 672 k-points, 336-point k-mesh for the optics, 111 bands, k·p interpolation between the k-points): 2.5 min on 4 vCPUs (Intel Xeon)."]}}